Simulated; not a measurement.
{"formula": "Sr2CuGaO3S", "space_group": "P4/nmm", "property": "Seebeck coefficient against doping and temperature", "of": {"carriers": "holes"}, "method": {"name": "Boltzmann equation at a constant relaxation time, on HSE06's bands with spin–orbit coupling, as our own script fitted them to its levels and r²SCAN's", "program": "The DFT code and BoltzTraP2 26.3.1", "known_error": "In our only tests with gaps over 1 eV in r²SCAN, on three oxides and TiCoSb, whose gaps reach 2.2 eV, it fell short of all 14 measured coefficients, typically by a third. Our checks add no k-points between the lines that a note describes, so a value can occasionally be off by several times what they show, above all where many bands cross near an edge, as in a supercell."}, "notes": ["Each mass is that of one parabolic band with as many holes and the same conductivity or Seebeck coefficient.", "While one sign of carrier conducts, the coefficient depends on how the relaxation time changes with energy, and not on its length. The second set of values has scattering in proportion to the density of states, which in doped crystals missed measurements by more, nearly always falling short, and sometimes had the wrong sign.", "The highest power factor is sought among the dopings of 10¹⁷ to 10²¹ per cm³ that give the coefficient the carriers' own sign, and leave the Fermi level within 0.5 eV of the gap.", "Doping only moves the Fermi level in the static crystal's bands, which is crude at 10²¹ per cm³. Phonon drag and polarons are left out, and whether the crystal can be so doped or so heated isn't calculated.", "The remaining notes are on the crystal's structure and ground state.", "r²SCAN puts Cu's and Ag's filled d levels too high, so such a compound's gap is typically 0.8 to 1.5 eV too narrow, and can close."], "caution": "Some of these results are doubtful; see the notes after them.", "values": {"net_doping_per_cm3": [1e+18, 1e+19, 1e+20, 1e+21], "seebeck_coefficient_microvolt_per_K": {"300 K": [599, 401, 202, 37], "600 K": [655, 457, 258, 72], "900 K": [689, 490, 292, 100]}, "seebeck_coefficient_with_scattering_by_density_of_states_microvolt_per_K": {"300 K": [591, 393, 195, 29], "600 K": [644, 446, 247, 57], "900 K": [674, 476, 277, 81]}, "seebeck_coefficient_by_axis_microvolt_per_K": {"a": {"300 K": [599, 401, 202, 37], "600 K": [655, 457, 258, 72], "900 K": [689, 490, 292, 100]}, "c": {"300 K": [null, null, null, null], "600 K": [null, null, null, null], "900 K": [null, null, null, null]}}, "conductivity_over_relaxation_time_1e18_per_ohm_m_s": {"300 K": [0.024, 0.24, 2.4, 19], "600 K": [0.022, 0.22, 2.2, 18], "900 K": [0.02, 0.2, 2.0, 17]}, "conductivity_over_relaxation_time_by_axis_1e18_per_ohm_m_s": {"a": {"300 K": [0.036, 0.36, 3.6, 29], "600 K": [0.033, 0.33, 3.3, 27], "900 K": [0.03, 0.3, 3.0, 25]}, "c": {"300 K": [null, null, null, null], "600 K": [null, null, null, null], "900 K": [null, null, null, null]}}, "fermi_level_below_the_valence_band_top_eV": {"300 K": [-0.12, -0.06, 0.0, 0.17], "600 K": [-0.29, -0.17, -0.04, 0.16], "900 K": [-0.47, -0.29, -0.11, 0.15]}, "conductivity_mass_in_electron_masses": {"300 K": [1.2, 1.2, 1.2, 1.5], "600 K": [1.3, 1.3, 1.3, 1.5], "900 K": [1.4, 1.4, 1.4, 1.7]}, "seebeck_mass_in_electron_masses": {"300 K": [2.3, 2.3, 2.1, 1.2], "600 K": [1.8, 1.7, 1.7, 1.2], "900 K": [1.5, 1.5, 1.5, 1.2]}, "highest_power_factor_over_relaxation_time_1e10_W_per_m_K2_s": {"300 K": 10, "600 K": 17, "900 K": 23}, "doping_at_that_power_factor_per_cm3": {"300 K": 1e+20, "600 K": 3e+20, "900 K": 4e+20}, "seebeck_coefficient_at_that_power_factor_microvolt_per_K": {"300 K": 173, "600 K": 176, "900 K": 181}, "gap_of_these_bands_eV": 2.05}, "structure": {"origin_choice": 2, "cell": {"a": 3.858, "c": 15.749}, "sites": [["Sr", "2c", 0.25, 0.25, 0.1843], ["Sr", "2c", 0.25, 0.25, 0.4133], ["Cu", "2a", 0.75, 0.25, 0], ["Ga", "2c", 0.25, 0.25, 0.6884], ["O", "2c", 0.25, 0.25, 0.5693], ["O", "4f", 0.75, 0.25, 0.2884], ["S", "2c", 0.25, 0.25, 0.9099]], "relaxed_in": "r²SCAN", "starting_structure": "a calculated one from the Materials Project"}, "ground_state": {"method": "r²SCAN", "program": "dft", "energy_above_hull_meV_per_atom": 15, "magnetic_order": "none"}, "notes_on_the_results": {"notes": ["The bands are r²SCAN's, corrected by a fit to HSE06's own levels at 36 k-points. Near the edges the fit misses a point that is left out of it by about 2 meV, on average.", "The bands have a gap of 2.05 eV, against a gap of 1.18 eV in r²SCAN with spin–orbit coupling.", "The sums count the calculated bands' states within 1.2 eV of the band edges, with BoltzTraP2's limit on the Fermi function's argument (fd._FD_XMAX) set to 60. For the second set, our script finds the mean squared velocity at each energy in bins of 0.005 meV, on up to eight randomly shifted k-meshes.", "BoltzTraP2 interpolated the bands from 325 k-points that symmetry leaves distinct, and misses further points near the edges by about 1 meV. The crystal's lattice planes lie up to 15.7 Å apart, so each k-point near a band edge was put on a line of 16 across the zone, at right angles to those planes. As a check, the sums were repeated with lines of half as many, and with a Fourier series that is smoother from one line to the next, each time with other random shifts. That changes the given tables of Seebeck coefficients and conductivities by 4% or less, with a coefficient's size taken as at least 86 μV/K and at most 500. Any that it changes by over 5%, or doesn't give, is null, as is an axis's coefficient wherever its conductivity is. So is any mass or power factor that rests on one, or itself changes by over 10%, or whose best doping isn't settled. The values along an axis are null wherever it conducts under 2% as well as the best, since the fit's errors of a few meV can exceed the bands' own dispersion along it.", "The values without an axis are for grains of all orientations side by side. It can conduct under 5% as well along c as it does at best, so the coefficient there is of little use."]}, "run_times": {"this_property": ["r²SCAN+SOC single point with band energies, 9 runs (16 atoms, 36 k-points): from 13 s (bands at 6 k-points) to 1.9 min (bands at 74 k-points) on 16 vCPUs, summing to 7.0 min.", "Gaussian-process model of a hybrid's correction to the bands, 3 runs: 2 s each on 4 vCPUs (AMD EPYC), summing to 6 s.", "HSE06+SOC single point with band energies, 2 runs (16 atoms, 18 k-points, light settings): 2.6 min (bands at 12 k-points) and 2.9 min (bands at 18 k-points) on 16 vCPUs (AMD EPYC).", "BoltzTraP2, band interpolation and Boltzmann transport, 3 runs (16 atoms, 6 bands): from 10 s (179 irreducible k-points) to 16 s (325 irreducible k-points) on 4 vCPUs (AMD EPYC), summing to 40 s.", "Together these used 3.4 vCPU-hours."]}}